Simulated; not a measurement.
{"formula": "BiAsSe3", "space_group": "R3m", "property": "point defect", "of": {"defect": "As vacancy"}, "method": {"name": "HSE06 supercell at one k-point, with the atoms held where r²SCAN+rVV10 left them after a search in PBEsol, and corrected for its size", "program": "VASP 6.6.1, with our DFT code for the band gap and the permittivities, our DFT code for the step to the valence-band top, and pydefect 0.10.1 for the correction", "known_error": "This sort of defect wasn't checked systematically, but donors' levels deeper than 0.1 eV were 0.3 eV from measured ones on average, and anion vacancies' 0.5 eV. Any check of this hybrid's levels against measurement, here or in the notes, used r²SCAN's step from the supercell's highest filled level to the valence-band top. None was repeated with the hybrid's own step, which is used here. That step is calculated in our DFT code, and is taken to be the same in VASP."}, "notes": ["Charges from +3 to −3 were calculated, in a supercell of 50 atoms whose images lie 10.5 Å apart. There, at one mean-value k-point, away from Γ, VASP relaxed 31 defect structures with PBEsol, and then, with r²SCAN+rVV10, the best at each charge that the defect held. A relaxation stops, often at its first step in the second functional, once it is predicted to gain under 4 meV more in the first or 8 meV in the second, and that gain is counted. One that runs out of steps may have up to 50 meV left. The size correction (after Kumagai and Oba) uses a static permittivity of 17 to over 200 by axis.", "The remaining notes are on the crystal's structure and ground state.", "The ground state's two gaps alone don't show whether spin–orbit coupling has inverted the bands.", "Without spin–orbit coupling, the gap in r²SCAN+rVV10 of a compound of Pb, Bi or Po can be far wider than the real one, as it is in PbTe and Bi₂Te₃.", "With spin–orbit coupling a gap in r²SCAN+rVV10 is usually too narrow, unless the bands are inverted, so it needn't be nearer the real one than the gap without."], "caution": "Some of these results are doubtful; see the notes after them.", "structure": {"cell": {"a": 3.954, "c": 28.77}, "sites": [["Bi", "3a", 0, 0, 0], ["As", "3a", 0, 0, 0.2044], ["Se", "3a", 0, 0, 0.3912], ["Se", "3a", 0, 0, 0.5966], ["Se", "3a", 0, 0, 0.8237]], "relaxed_in": "r²SCAN+rVV10", "starting_structure": "a calculated one, made by putting other elements into a structure from the Materials Project or the Crystallography Open Database and relaxing it with the learned potential PET-OMat"}, "values": {"host_band_gap_eV": 0.77, "stable_charges": [3, 1, -3], "further_charges_may_be_stable": true, "transition_levels": [{"charges": "+3/+1", "above_valence_band_eV": 0.19, "below_conduction_band_eV": 0.58}, {"charges": "+1/-3", "above_valence_band_eV": 0.43, "below_conduction_band_eV": 0.34}]}, "ground_state": {"method": "r²SCAN+rVV10", "program": "our DFT code", "energy_above_hull_meV_per_atom": 53, "magnetic_order": "none"}, "notes_on_the_results": {"notes": ["VASP then ran HSE06 on six of the defect's structures and on the perfect cell, with the atoms held. Those are the states that were stable in r²SCAN or might become so, and the hybrid hasn't tested any other charge. The valence-band top is the perfect cell's highest level, moved by HSE06's own step from its k-point to the true top, and the gap of 0.8 eV is HSE06's by our DFT code. These values leave out spin–orbit coupling, which narrows the ground state's gap by 0.27 eV. The step from the perfect cell's highest filled level to the valence-band top is 0.11 eV, by two HSE06 runs in our DFT code on r²SCAN+rVV10's structures: the perfect supercell at its one k-point, and the crystal's own cell on a k-mesh. Having only one k-point shifts that level, usually downwards through the exact exchange, and counting the step from it cancels that error.", "A hybrid can put a charge's structures and spins in another order than r²SCAN+rVV10 does, and tends to favour bonds between anions. So any other one that r²SCAN+rVV10 had relaxed was to be repeated too, if by r²SCAN+rVV10's differences of energy it would come within 0.2 eV of being stable in HSE06, or within 0.8 eV where it has more such bonds than r²SCAN+rVV10's choice. That added one run, at a charge of −1, but that changes none of the stable states.", "As the Fermi level rises through the gap, the defect's charge goes from +3 to +1, then −3. (+3/+1) lies 0.19 eV above the valence-band top and 0.58 eV below the conduction-band bottom. It takes more than one electron at once, but there the charge +2 lies 0.09 eV higher, so near that a negative U isn't shown. (+1/−3) lies 0.43 eV above the valence-band top and 0.34 eV below the conduction-band bottom. It takes more than one electron at once (negative U), and there the charge 0 lies 0.33 eV higher by a hydrogen-like estimate, −1 lies 0.11 eV higher and −2 lies 0.43 eV higher by a hydrogen-like estimate.", "Counting from the valence-band top, the study from r²SCAN+rVV10's energies, in the same gap, has (+3/+1) at 0.22 eV; (+1/−3) at 0.28 eV. Not all of that study's levels are settled.", "At a charge of −3, its 6 nearest Se (at first 2.66 to 2.84 Å away) move about 0.05 Å outwards. At a charge of +1, one Se atom nearby moves 2.5 Å, into the empty site, and then has 2 Se at 2.34 to 2.38 Å. At a charge of +3, one Se atom nearby moves 3.0 Å, into the empty site, and then has 3 Se at 2.31 to 2.79 Å.", "At a charge of −1 or above, the vacancy's holes can bond the anions around it in many ways. So further starting structures brought those anions together, or moved one towards the empty site. The most promising new structures, if any, were also relaxed in r²SCAN+rVV10, and count where it finds them clearly lower. A still lower one isn't ruled out. That near the valence-band top, and at so high a charge, (+3/+1) may not lie in the gap at all, given the error of the correction for the cell's size.", "At a charge of +3 it has in effect become Se on As's site beside a vacancy of Se. No barrier to that change was calculated, so a plain vacancy may persist, with other levels. Only the nearest neighbours are listed, so longer bonds may be left out."]}, "run_times": {"this_property": ["Our DFT code, r²SCAN single point (5 atoms, 100 k-points): 7 s on 4 vCPUs (Intel Xeon Platinum 8259CL).", "Our DFT code, r²SCAN single point (5 atoms, 392 k-points): 14 s on 4 vCPUs (AMD EPYC).", "Our DFT code, r²SCAN single point with band energies, 3 runs (5 atoms): from 8 s (169 k-points, bands at 4 k-points) to 18 s (242 k-points, bands at 104 k-points) on 4 vCPUs (AMD EPYC), summing to 37 s.", "Our DFT code, HSE06 single point with band energies (5 atoms, 121 k-points, bands at 4 k-points): 78 s on 16 vCPUs (AMD EPYC).", "Our DFT code, r²SCAN DFPT Γ-point phonons, permittivity and Born charges with their ground state (5 atoms, 392 k-points, 2,646-point k-mesh for the density and further k-points of its own for the field's response): 68 s on 16 vCPUs (AMD EPYC).", "Our DFT code, r²SCAN DFPT Γ-point phonons with their ground state (5 atoms, 1,350 k-points): 71 s on 16 vCPUs (AMD EPYC).", "pydefect, finite-size charge corrections, 41 runs: 2 to 6 s each on 4 vCPUs, summing to 2.1 min.", "Our DFT code, HSE06 single point of the perfect supercell for the step to the valence-band top (50 atoms, 1 k-point): 27 s on 16 vCPUs (Intel Xeon).", "Our DFT code, HSE06 single point with band edges for the step to the valence-band top (5 atoms, 192 k-points): 14 s on 16 vCPUs (Intel Xeon).", "Its runs, timed or not, include those on the perfect crystal, and the semilocal search for the defect's structures."]}}